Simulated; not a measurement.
{"material": "amorphous Y₀.₇Nd₀.₃O₁.₅ on monolayer WSe₂", "family": "amorphous insulators on monolayer channels", "design": {"channel": "WSe2", "host": "Y", "guest": "Nd", "share": 0.3, "nitrogen": 0}, "what": "band alignment of amorphous Y₀.₇Nd₀.₃O₁.₅ and monolayer WSe₂, as the mean of 16 stacks", "method": "A stack is periodic, with one perfect trigonal prismatic sheet of 12 formula units between the two faces of a film of the insulator. The film was melted and quenched alone by the learned potential PET-MAD, with every mass set to 25 u, and four hydrogens on each face, which extra anions balance (two H₂O in an oxide). Restraints kept it within 21 Å, the anions apart, and each hydrogen on an anion near its face. That potential, with D3's dispersion, laid the sheet on the film and set the stack's height. Then r²SCAN+rVV10 relaxed its atoms for up to about eight steps at Γ, and r²SCAN at one other k-point lined up the sheet and the film's middle by the potentials at their atoms. The insulator's edges are medians over 6 cells of the glass alone, which PET-MAD quenched and r²SCAN relaxed. They are from PBE0 with 1/ε∞ of exact exchange, in one snapshot of PET-MAD's zero-point and 300 K vibrations. The sheet is cut from the 2H crystal, as r²SCAN+rVV10 relaxes that. Its edges are the free sheet's in HSE06, each moved as spin–orbit coupling moves r²SCAN's. The code is our DFT code, but for the crystal, the spin–orbit shifts and the glass's ε∞, which are VASP's. The optical permittivity is from r²SCAN in VASP.", "check_against_measurements": {"summary": "This method failed its check, against 20 barriers for holes by photoemission on MoS₂ and WS₂ of one or more layers. A change of insulator was 1.31 eV off (root mean square), where 0.5 was allowed and predicting no change gives 1.28. The values were 1.0 eV off, and the worst, one each of TiO₂ and ZnO, 2.5 eV. Three changes of channel on silica were 0.95 eV off, against 0.57. Six conduction edges by internal photoemission were from 0.4 eV too low to 1.4 eV too high. These figures are from before hydrogen was tethered to the anions in the melt. The channel's gap, which the barrier for electrons subtracts, is unchecked, as are the density, the permittivity and the bonds.", "properties": {}}, "known_limit": "Where our DFT code holds a lanthanide's 4f shell in the core, it uses pslibrary's PAW files with an added f projector. That projector was set by agreement with VASP, so a repeat in VASP isn't wholly independent.", "caveats": ["The barriers rest on the dipoles of the film's faces, which the potential and the assumed amount of hydrogen set, and the standard errors leave that out. The potential feels no long-range field, and nothing keeps a film unpolarised. So a stack's barriers are for the film's middle, between faces whose own can differ by 2 eV. An insulator that is grown on a sheet may meet it quite differently, and its screening of the sheet's gap isn't included.", "A stack has a gap if r²SCAN gives it over 0.3 eV at its one k-point. The others are averaged in, and the mean is unsound if they are the majority.", "The learned potential treated Nd as La. DFT has Nd with its 4f shell in the core, so the edges leave out any 4f levels.", "By our own rule, a cell is partly crystallised if its cations' strongest Bragg peak is over half a perfect crystal's. Glassy ones have 0.15 to 0.4 of it, and some lie between.", "The hybrid's gaps of these glasses can miss those of real films by about 2 eV either way. Silica's is 9.9 eV against a measured 8.9 (Afanas'ev and Stesmans, 2000).", "The quick quench leaves defects in some films, such as molecules of water, or silicon with under four anions."], "percent_of_stacks_with_a_gap": 100.0, "channel_gap_ev": 1.763, "values": {"electron_barrier_ev": 2.738, "hole_barrier_ev": 0.817, "insulator_gap_ev": 5.317, "density_g_cm3": 5.416, "optical_permittivity": 3.856}, "standard_errors_of_sampling": {"electron_barrier_ev": 0.106, "hole_barrier_ev": 0.102, "insulator_gap_ev": 0.139, "density_g_cm3": 0.031, "optical_permittivity": 0.014}, "standard_deviation_between_stacks_ev": 0.178, "with_the_glass_edges_from": {"r2scan": {"electron_barrier_ev": 2.214, "hole_barrier_ev": -0.175}, "hse06": {"electron_barrier_ev": 2.479, "hole_barrier_ev": 0.526}, "dielectric_dependent_pbe0_at_rest": {"electron_barrier_ev": 2.841, "hole_barrier_ev": 0.976}}, "partly_crystallised_but_counted_with_the_rest": {"stacks": "7 of 16", "cells_of_the_glass": "3 of 6"}, "estimate_for_four_sheets": {"how": "No such stack was calculated. Four free sheets' edges are placed by the potentials at their outermost sheet's atoms, in the monolayer's line-up. They are from a 6×6 k-mesh, which can widen the gap by about 0.1 eV.", "electron_barrier_ev": 2.854, "hole_barrier_ev": 0.874, "channel_gap_ev": 1.59}, "definitions": "The barrier for holes is the channel's valence edge less the insulator's, and that for electrons is the insulator's conduction edge less the channel's. By our own rule, the glass's valence edge passes over one filled level for every 20 anions, which in oxides usually puts it 0.2 to 0.7 eV under the highest, and with nitrogen can put it further. Its conduction edge passes over up to as many empty levels that are spread over fewer than ten atoms.", "run_times": ["r²SCAN and HSE06 on the channel in our DFT code, 2 runs (3 to 12 atoms): 24 to 45 s each on 16 vCPUs (AMD EPYC, Intel Xeon).", "melt, quench and vibrations of the glass with PET-MAD, 6 runs (100 atoms): 1,949 to 3,194 s each on 4 vCPUs (AMD EPYC).", "r²SCAN relaxation of the glass in our DFT code, 6 runs (100 atoms): 125 to 705 s each on 16 vCPUs (AMD EPYC).", "levels of the glass in our DFT code, once with HSE06 and twice with dielectric-dependent PBE0, 6 runs (100 atoms): 237 to 841 s each on 16 vCPUs (AMD EPYC, Intel Xeon).", "melt and quench of the film with PET-MAD, 16 runs (127 atoms): 1,577 to 3,429 s each on 4 vCPUs (AMD EPYC).", "relaxation of the sheet on the film with PET-MAD and D3, 16 runs (163 atoms): 368 to 1,013 s each on 4 vCPUs (AMD EPYC).", "r²SCAN+rVV10 relaxation of the stack in our DFT code, 16 runs (163 atoms): 98 to 196 s each on 16 vCPUs (AMD EPYC, Intel Xeon)."]}